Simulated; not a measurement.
{"formula": "PtAu3Ga2", "space_group": "Cmc2_1", "property": "orbital make-up of the electronic states", "method": {"name": "r²SCAN, with Löwdin's projections of the states", "program": "our DFT code", "known_error": "In our tests on 61 crystals, our DFT code and VASP agreed within 0.05 eV on a centre and 1 point on a share nine times in ten, but another choice of orbitals often changes a share by 10 to 60% of itself, and typically moves a centre by 0.1 eV, or by 0.3 for an early metal's d and 0.7 for a metal's p."}, "notes": ["Our DFT code projects the states on free atoms' orbitals, made orthogonal by Löwdin's method, and our own script averages over energy, so counts and shares are approximate.", "A shell's centre is the mean energy of the middle 80% of its filled states, over all its element's atoms, and its marks are the means around their 10% and 90% points. Its count includes its share of the bonds, so a formally empty shell has one too.", "Energies are from the Fermi level, and states are counted down to −12 eV, or −17 for Ga 4s and Ga 4p. A shell may have gaps between its marks, so its centre is a mean and needn't be a level. Weight in a distant band can pull a mark far out, and the centre too.", "Densities of states are of both spins, and are converged to about 5%, except beside narrow peaks and in dips. Those at the Fermi level are averaged over about 0.1 eV, so beside a steep edge they take in its tail.", "The rest of the states lies in shells that aren't named, such as most elements' outer s, or in no orbital, as between the atoms. Most metals' empty p shells aren't projected on, so their neighbours' counts and shares take in part of that weight.", "These states are calculated without spin–orbit coupling, which would split Au 5d and Pt 5d."], "structure": {"cell": {"a": 3.492, "b": 17.607, "c": 6.605}, "sites": [["Pt", "4a", 0, 0.172, 0], ["Au", "4a", 0, 0.0857, 0.3762], ["Au", "4a", 0, 0.3266, 0.1347], ["Au", "4a", 0, 0.4626, 0.5613], ["Ga", "4a", 0, 0.0604, 0.7588], ["Ga", "4a", 0, 0.2843, 0.7497]], "relaxed_in": "r²SCAN", "starting_structure": "a calculated one, made by putting other elements into a structure from the Materials Project or the Crystallography Open Database and relaxing it with the learned potential PET-OMat"}, "values": {"filled_shells": {"Pt 5d": {"electrons_per_atom": 9.1, "centre_eV": -3.29, "lower_mark_eV": -5.7, "upper_mark_eV": -1.6}, "Au 5d": {"electrons_per_atom": 9.6, "centre_eV": -4.78, "lower_mark_eV": -6.4, "upper_mark_eV": -2.9}, "Ga 4s": {"electrons_per_atom": 1.3, "centre_eV": -6.95, "lower_mark_eV": -9.7, "upper_mark_eV": -1.3}, "Ga 4p": {"electrons_per_atom": 2.3, "centre_eV": -4.2, "lower_mark_eV": -7.7, "upper_mark_eV": -0.7}}, "states_at_the_fermi_level_per_eV_per_atom": 0.26, "mean_states_per_eV_per_atom_in_ranges_from_the_fermi_level": {"−1.5 to 0 eV": 0.36, "−0.3 to 0 eV": 0.32, "0 to 0.3 eV": 0.28, "0 to 1.5 eV": 0.24}, "shares_at_the_fermi_level_percent": {"Ga 4p": 39, "Au 5d": 14, "Pt 5d": 13, "Ga 4s": 12, "the rest": 22}, "states_at_the_fermi_level_per_eV_per_atom_of_its_element": {"Pt 5d": 0.2, "Au 5d": 0.074, "Ga 4s": 0.092, "Ga 4p": 0.31}}, "ground_state": {"method": "r²SCAN", "program": "our DFT code", "energy_above_hull_meV_per_atom": 60, "magnetic_order": "none"}, "notes_on_the_results": {"notes": ["Within 1.5 eV of the Fermi level the density of states, per eV and atom and averaged over about 0.1 eV, is highest (0.47) at −1.40 eV. Within 1.5 eV of the Fermi level it is lowest (0.16) at +0.60 eV."]}, "run_times": {"this_property": ["Our DFT code, r²SCAN single point with density of states (12 atoms, 600 k-points, 3,610-point k-mesh for the density of states): 2.5 min on 16 vCPUs (AMD EPYC)."]}}